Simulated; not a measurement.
{"material": "amorphous SiO₂/largely crystalline HfO₂ with an oxide layer of 50% Lu and 50% Sr", "family": "dipole layers between amorphous silica and largely crystalline hafnia", "design": {"dopant": "Sr", "codopant": "Lu", "share": 50}, "added_cations_1e14_per_cm2": {"Lu": 3.63, "Sr": 3.63}, "method": "Learned potentials made this structure. NEP89 quenched the two films, and PET-MAD relaxed them, and then, with every mass set to 25 u, melted the middle of the stack at 5000 K, held it at 3200 K for 4.5 ps, cooled it to 1400 K in 9 ps and then to 100 K, and relaxed it. r²SCAN at 500 eV (PAW, Γ point, dipole correction) then relaxed it for up to 12 steps, towards 0.12 eV/Å. Atoms tagged 0 stayed where the potentials put them, and those tagged 2 moved as one body. The undoped stacks' and crystalline oxides' values were calculated beforehand in the DFT code, with the same PAW files. A threshold shift is the vacuum step of a blank, which is the same stack with a layer of HfO₂, less this stack's.", "check_against_measurements": "This method missed its check: for six elements, differences between mean shifts were 0.32 V off, where 0.25 was allowed and predicting no change gives 0.44. That supports a large change's direction, and not its size. The other quantities are unchecked. No measured shift was compared for Lu. Measured with Sr alone, in other stacks: the most negative of five caps of unknown dose (Kirsch et al., Applied Physics Letters, 2008), whose shifts were 0.25 to 0.6 V in size (Sivasubramani et al., VLSI Symposium 2007).", "limits": "There is no silicon channel, gate metal or fixed charge, and the layer was put at the interface by hand. The potentials have no explicit long-range electrostatics. PET-MAD's energies favour large dipoles more than r²SCAN's do, so it probably exaggerates differences between layers. The slab's free faces can set its gap. The melt's height is fixed by an assumed volume for each oxide, which the added thickness mostly repeats.", "note": "This is one small glass. Its step scatters from glass to glass by 0.6 to 1.2 V, depending on the layer, so only the mean of many is a prediction. A state's shares are as the DFT code divides it among the atoms, and another division would give other shares.", "zero_of_the_shifts": "The blank only adds HfO₂ to HfO₂, which should shift nothing, yet its vacuum step lies 0.26 ± 0.05 V from that of the stack with no layer, for an unknown cause. So the zero of these shifts is unsure by about that much, and those from the blank were mostly more negative than the measured ones.", "threshold_shift_of_all_cells_V": {"mean": -0.801, "standard_error": 0.08, "cells": 128, "mean_from_the_stack_with_no_layer": -0.537}, "r2SCAN": {"vacuum_step_hafnia_less_silica_eV": -0.997, "slab_gap_eV": 4.198, "highest_filled_state_shares": {"O": 0.92, "Si": 0.0, "Hf": 0.04, "Lu": 0.04, "Sr": 0.0}, "lowest_empty_state_shares": {"O": 0.59, "Si": 0.07, "Hf": 0.09, "Lu": 0.09, "Sr": 0.16}, "threshold_shift_V": -0.828, "largest_force_left_eV_per_angstrom": 0.154, "dopants": {"Lu": {"effective_coordination_number": 5.27, "oxygen_bond_angstrom": 2.195, "share_of_its_oxygens_on_Si": 0.32, "share_of_its_oxygens_on_Hf": 0.79}, "Sr": {"effective_coordination_number": 5.2, "oxygen_bond_angstrom": 2.547, "share_of_its_oxygens_on_Si": 0.45, "share_of_its_oxygens_on_Hf": 0.64}}, "Si_O_Si_bridges": 41, "oxygens_on_one_Si": 14, "O_O_bonds": 0}, "structure_from_the_learned_potentials": {"cell_angstrom": [10.5, 10.5, 29.0], "elements": "O Si O O O O O O Si Si O O O Si O O O Si O O Si O O O Si Si O Si Si Si Si O O O O O O Si Si O Si O Si O O O O O Si Si O O O Si O O O Si O O Si O Si O O Si Si O O O O O Hf O O O Hf O O O O O O O O O Hf O Hf O O O O O O O Hf O O O O O Hf O Hf O O O Hf O Hf Hf Hf O O O Hf O Hf Hf O O O Hf Hf O Hf O Hf O O Hf O O O Hf O Hf Hf Hf O Hf O O O O Lu O Sr Sr Lu O Sr O O O O O Lu O Lu Sr", "tags": "110000110001111101010001101100011000100010010101110001001001010101101000212111222211222212122122111221111212222212121111211221222122111112122111111111111111111111", "positions_angstrom": [[2.731, 6.184, 11.283], [0.704, 1.313, 9.338], [7.84, 9.416, 5.69], [8.157, 5.403, 7.479], [1.144, 0.239, 5.937], [3.814, 4.537, 5.677], [7.177, 9.091, 10.368], [6.817, 1.03, 9.73], [5.002, 1.686, 6.212], [2.759, 5.348, 6.64], [5.724, 2.92, 5.466], [5.044, 3.176, 9.914], [4.8, 10.124, 10.358], [4.574, 0.29, 11.847], [8.002, 9.037, 13.418], [7.051, 6.283, 14.121], [7.448, 3.324, 8.988], [9.528, 6.624, 10.659], [1.737, 1.59, 8.059], [3.054, 0.113, 12.29], [8.158, 5.497, 5.852], [0.932, 2.723, 5.739], [3.029, 6.828, 6.058], [9.364, 5.304, 9.69], [1.724, 7.094, 12.167], [9.995, 9.21, 8.742], [9.824, 8.156, 10.052], [4.329, 5.956, 11.54], [6.322, 9.556, 6.256], [4.019, 7.942, 6.674], [8.679, 4.283, 8.53], [5.138, 5.907, 10.09], [0.236, 6.33, 11.856], [1.177, 5.092, 6.539], [6.14, 9.698, 7.874], [0.122, 8.522, 5.694], [0.432, 0.347, 12.696], [4.744, 5.787, 8.536], [5.435, 4.437, 5.921], [9.903, 0.354, 8.792], [6.09, 5.669, 15.37], [5.652, 0.36, 5.596], [0.051, 3.935, 6.316], [2.731, 2.914, 11.263], [9.838, 3.474, 7.711], [5.037, 1.829, 12.031], [8.956, 8.503, 7.73], [1.496, 0.205, 10.233], [1.589, 10.205, 11.763], [6.156, 2.39, 9.086], [4.578, 7.365, 8.11], [5.369, 8.294, 5.842], [9.338, 4.465, 5.363], [5.236, 10.239, 14.648], [8.583, 6.984, 5.452], [2.973, 9.179, 6.583], [10.451, 2.326, 10.314], [1.333, 9.26, 6.54], [5.412, 1.902, 7.757], [4.635, 4.491, 12.174], [9.041, 8.372, 6.108], [5.534, 10.073, 12.964], [1.845, 1.586, 6.439], [2.145, 7.158, 13.716], [5.596, 4.886, 7.483], [4.276, 3.114, 11.357], [6.2, 10.008, 9.481], [3.397, 1.702, 6.029], [1.523, 8.592, 11.654], [3.217, 5.222, 8.222], [0.969, 8.95, 8.097], [6.674, 5.241, 5.222], [6.445, 7.711, 23.352], [3.64, 9.979, 14.813], [10.401, 5.972, 23.725], [9.571, 7.384, 14.99], [8.124, 9.862, 18.273], [9.734, 2.478, 20.051], [2.343, 9.469, 23.772], [5.148, 9.46, 23.721], [2.662, 4.213, 21.948], [10.442, 4.224, 21.762], [1.091, 9.14, 19.223], [8.257, 9.658, 16.311], [2.344, 5.963, 23.766], [7.918, 0.714, 21.961], [6.444, 0.712, 23.348], [7.59, 9.465, 23.778], [7.851, 5.795, 18.272], [10.448, 0.716, 21.765], [6.399, 6.091, 19.568], [10.394, 2.476, 23.716], [2.667, 0.714, 21.957], [6.27, 4.083, 15.52], [5.198, 7.706, 21.763], [7.92, 7.718, 21.967], [10.324, 3.299, 16.334], [4.341, 2.507, 20.106], [9.198, 9.574, 20.137], [5.191, 4.21, 21.755], [2.338, 2.468, 23.767], [9.384, 4.555, 17.765], [2.727, 2.301, 17.662], [9.842, 0.427, 17.911], [10.484, 4.353, 19.541], [10.45, 7.73, 21.772], [6.484, 9.185, 19.282], [7.914, 4.22, 21.955], [3.782, 5.963, 22.238], [7.585, 2.465, 23.767], [9.032, 5.968, 22.251], [1.194, 4.217, 23.345], [6.786, 2.416, 16.603], [5.197, 0.707, 21.76], [1.365, 1.966, 16.129], [5.147, 5.956, 23.717], [5.159, 7.716, 19.645], [6.713, 3.904, 18.24], [5.107, 4.281, 19.506], [10.316, 7.693, 19.656], [5.143, 2.464, 23.714], [1.025, 6.141, 19.36], [3.961, 3.899, 17.855], [1.2, 7.718, 23.355], [1.194, 0.717, 23.35], [3.935, 5.905, 20.058], [3.783, 9.464, 22.244], [7.59, 5.961, 23.776], [9.027, 2.469, 22.242], [4.047, 0.754, 17.716], [10.4, 9.476, 23.736], [3.778, 2.464, 22.237], [6.961, 1.071, 18.188], [1.204, 3.749, 17.998], [5.691, 8.723, 15.129], [3.522, 7.944, 14.991], [4.179, 7.818, 17.966], [6.44, 4.213, 23.343], [0.162, 0.637, 19.667], [9.036, 9.469, 22.256], [2.668, 7.716, 21.96], [7.748, 8.167, 15.206], [1.917, 1.241, 19.097], [9.09, 5.826, 20.094], [2.156, 8.315, 16.354], [5.895, 1.036, 15.324], [2.883, 9.474, 18.144], [8.293, 6.583, 11.695], [2.695, 5.947, 17.662], [8.724, 0.254, 11.493], [9.255, 5.895, 13.701], [8.652, 2.321, 16.073], [0.861, 2.928, 12.453], [6.961, 6.487, 16.563], [8.843, 7.702, 18.247], [10.318, 4.241, 14.579], [4.819, 7.169, 12.448], [4.55, 6.213, 15.414], [6.723, 7.971, 12.162], [3.949, 9.435, 20.105], [5.287, 0.627, 19.523], [0.186, 9.994, 15.626]]}, "structure_after_r2SCAN": {"cell_angstrom": [10.5, 10.5, 29.0], "elements": "O Si O O O O O O Si Si O O O Si O O O Si O O Si O O O Si Si O Si Si Si Si O O O O O O Si Si O Si O Si O O O O O Si Si O O O Si O O O Si O O Si O Si O O Si Si O O O O O Hf O O O Hf O O O O O O O O O Hf O Hf O O O O O O O Hf O O O O O Hf O Hf O O O Hf O Hf Hf Hf O O O Hf O Hf Hf O O O Hf Hf O Hf O Hf O O Hf O O O Hf O Hf Hf Hf O Hf O O O O Lu O Sr Sr Lu O Sr O O O O O Lu O Lu Sr", "tags": "110000110001111101010001101100011000100010010101110001001001010101101000212111222211222212122122111221111212222212121111211221222122111112122111111111111111111111", "positions_angstrom": [[2.746, 5.779, 11.243], [0.725, 1.275, 9.363], [7.84, 9.416, 5.69], [8.157, 5.403, 7.479], [1.144, 0.239, 5.937], [3.814, 4.537, 5.677], [7.122, 8.985, 10.32], [6.867, 0.968, 9.711], [5.002, 1.686, 6.212], [2.759, 5.348, 6.64], [5.724, 2.92, 5.466], [5.119, 3.076, 9.959], [4.753, 10.11, 10.218], [4.571, 0.135, 11.754], [8.112, 8.676, 13.146], [7.132, 5.901, 13.684], [7.448, 3.324, 8.988], [9.562, 6.606, 10.509], [1.737, 1.59, 8.059], [3.046, -0.075, 12.224], [8.158, 5.497, 5.852], [0.932, 2.723, 5.739], [3.029, 6.828, 6.058], [9.497, 5.288, 9.555], [1.794, 6.895, 11.904], [9.995, 9.21, 8.742], [9.824, 8.185, 10.047], [4.336, 5.735, 11.536], [6.322, 9.556, 6.256], [4.019, 7.942, 6.674], [8.679, 4.283, 8.53], [5.161, 5.867, 10.1], [0.256, 6.305, 11.659], [1.177, 5.092, 6.539], [6.14, 9.698, 7.874], [0.122, 8.522, 5.694], [0.5, -0.368, 12.547], [4.744, 5.787, 8.536], [5.435, 4.437, 5.921], [9.903, 0.354, 8.792], [6.261, 5.227, 14.944], [5.652, 0.36, 5.596], [0.051, 3.935, 6.316], [2.819, 2.808, 11.252], [9.838, 3.474, 7.711], [5.053, 1.644, 12.071], [8.956, 8.503, 7.73], [1.582, 0.114, 10.13], [1.706, 9.825, 11.512], [6.204, 2.327, 9.079], [4.578, 7.365, 8.11], [5.369, 8.294, 5.842], [9.338, 4.465, 5.363], [5.434, 9.864, 14.424], [8.583, 6.984, 5.452], [2.973, 9.179, 6.583], [10.542, 2.179, 10.483], [1.333, 9.26, 6.54], [5.412, 1.902, 7.757], [4.781, 4.326, 12.188], [9.041, 8.372, 6.108], [5.558, 9.771, 12.727], [1.845, 1.586, 6.439], [2.098, 7.173, 13.452], [5.596, 4.886, 7.483], [4.357, 2.958, 11.383], [6.208, 9.97, 9.459], [3.397, 1.702, 6.029], [1.919, 8.28, 11.106], [3.217, 5.222, 8.222], [0.969, 8.95, 8.097], [6.674, 5.241, 5.222], [6.819, 7.332, 22.777], [3.864, 9.594, 14.766], [10.775, 5.594, 23.15], [9.694, 6.853, 14.576], [8.504, 9.547, 17.764], [10.121, 2.074, 19.497], [2.717, 9.09, 23.198], [5.522, 9.081, 23.147], [3.036, 3.835, 21.374], [10.816, 3.846, 21.187], [1.466, 8.736, 18.63], [8.59, 9.259, 15.824], [2.718, 5.584, 23.191], [8.292, 0.336, 21.386], [6.818, 0.333, 22.774], [7.964, 9.086, 23.203], [8.207, 5.42, 17.788], [10.822, 0.337, 21.19], [6.747, 5.734, 19.046], [10.768, 2.097, 23.141], [3.042, 0.335, 21.382], [6.521, 3.654, 15.026], [5.572, 7.327, 21.188], [8.294, 7.34, 21.392], [10.62, 2.867, 15.893], [4.665, 2.145, 19.544], [9.588, 9.188, 19.56], [5.565, 3.832, 21.181], [2.712, 2.089, 23.192], [9.727, 4.158, 17.251], [3.128, 1.971, 17.021], [10.2, 0.138, 17.358], [10.831, 3.955, 19.02], [10.824, 7.351, 21.198], [6.858, 8.809, 18.706], [8.288, 3.841, 21.38], [4.156, 5.584, 21.664], [7.959, 2.086, 23.192], [9.406, 5.59, 21.676], [1.568, 3.838, 22.77], [7.113, 2.044, 16.173], [5.571, 0.328, 21.186], [1.835, 1.839, 15.41], [5.521, 5.577, 23.142], [5.502, 7.372, 19.047], [7.084, 3.533, 17.746], [5.461, 3.922, 18.968], [10.685, 7.312, 19.08], [5.517, 2.085, 23.139], [1.363, 5.734, 18.873], [4.347, 3.556, 17.294], [1.574, 7.34, 22.78], [1.568, 0.339, 22.775], [4.284, 5.549, 19.471], [4.157, 9.085, 21.669], [7.964, 5.583, 23.201], [9.402, 2.09, 21.667], [4.513, 0.484, 17.144], [10.774, 9.098, 23.161], [4.152, 2.086, 21.662], [7.371, 0.736, 17.743], [1.564, 3.298, 17.539], [5.912, 8.313, 14.741], [3.801, 7.513, 14.613], [4.581, 7.494, 17.327], [6.814, 3.834, 22.769], [0.583, 0.238, 19.083], [9.41, 9.09, 21.681], [3.042, 7.338, 21.385], [7.924, 7.724, 14.912], [2.308, 0.743, 18.342], [9.429, 5.452, 19.543], [2.382, 7.738, 15.979], [6.236, 0.63, 14.943], [3.244, 9.175, 17.512], [8.282, 6.405, 11.435], [3.022, 5.573, 17.215], [8.716, 0.016, 11.611], [9.305, 5.393, 13.273], [8.927, 1.94, 15.532], [1.253, 2.208, 12.707], [7.146, 6.046, 16.125], [9.216, 7.298, 17.648], [10.495, 3.848, 14.177], [4.686, 6.993, 12.479], [4.711, 5.729, 15.018], [6.682, 7.705, 12.004], [4.298, 9.068, 19.505], [5.648, 0.267, 18.978], [0.508, 8.944, 14.908]]}, "run_times": ["melt and quench of 2 cells with the learned potential PET-MAD, 64 runs (162 atoms): 1,963 to 6,374 s each on 4 vCPUs (AMD EPYC, Intel Xeon).", "r²SCAN relaxation, 128 runs (162 atoms): 132 to 959 s each on 16 vCPUs (AMD EPYC, Intel Xeon).", "HSE06 single point, 4 runs (162 atoms): 443 to 1,154 s each on 16 vCPUs (AMD EPYC, Intel Xeon)."]}